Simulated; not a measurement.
{"formula": "CaPb3Br8", "space_group": "R-3m", "property": "one free layer's structure and bands, and the energy to peel it off the crystal", "method": {"name": "r²SCAN+rVV10, with HSE06 for the gap that is marked so", "program": "dft", "known_error": "In our tests its exfoliation energies lay within the wide scatter of measurements for three crystals and 35% under the one measurement for a fourth, the gaps of 11 monolayers were on average a fifth narrower than tunnelling spectra give on a substrate (which itself narrows them), and the ionisation energies of three dichalcogenides were within 0.15 eV of the usual values on a substrate, so that with the narrow gaps their affinities came out 0.4 to 0.6 eV too large, while wide-gap BN's ionisation energy was 1.5 eV too small. Those tests were all without HSE06."}, "notes": ["Here k is in the reciprocal vectors of the layer's cell.", "The layer's other figures leave out spin–orbit coupling.", "The shortest contact between the crystal's layers is Br–Br.", "The layer was relaxed with about 14 Å of vacuum between its images, keeping its symmetry, and wasn't tested for distortions or unstable vibrations. Its cell is converged to about 0.3% by its stress, with any steps made between relaxations in fixed cells.", "The space group and the ground state are the bulk crystal's, as are the sizes of the errors in the later notes, though their warnings about the method hold for the layer too.", "The remaining notes are on the crystal's structure and ground state.", "Without spin–orbit coupling, the gap in r²SCAN+rVV10 of a halide of Tl or Pb is typically about 10% too narrow.", "With spin–orbit coupling a gap in r²SCAN+rVV10 is usually too narrow, so it needn't be nearer the real one than the gap without."], "caution": "Some of these results are doubtful; see the notes after them.", "values": {"exfoliation_energy_meV_per_Å2": 10.6, "exfoliation_energy_meV_per_atom": 59, "layer_band_gap_eV": 3.5, "layer_gap_is_direct": false, "layer_least_direct_gap_eV": 3.94, "layer_valence_top_at": "a point near k = (0.33, 0.27)", "layer_conduction_bottom_at": "Γ", "layer_band_gap_hse06_eV": 3.95, "layer_band_gap_with_spin_orbit_eV": 2.94, "layer_ionisation_energy_eV": 7.26, "layer_electron_affinity_eV": 3.76, "layer_magnetic_order": "none", "layer_thickness_between_outermost_nuclei_Å": 3.4, "layer_strain_when_freed_percent": -0.8, "layer_spacing_in_the_crystal_Å": 6.21, "shortest_contact_between_layers_Å": 3.83}, "structure": {"free_layer": {"layer_group_in_its_standard_setting": "p-3m1", "cell": {"a": 8.707, "b": 8.707, "gamma": 120.0}, "columns": ["element", "x", "y", "height_Å"], "atoms": [["Ca", 0.0, 0.0, 0.0], ["Pb", 0.0, 0.5, 0.0], ["Pb", 0.5, 0.0, 0.0], ["Pb", 0.5, 0.5, 0.0], ["Br", 0.6667, 0.3333, -1.702], ["Br", 0.1598, 0.3195, -1.626], ["Br", 0.1598, 0.8402, -1.626], ["Br", 0.6805, 0.8402, -1.626], ["Br", 0.3195, 0.1598, 1.626], ["Br", 0.8402, 0.1598, 1.626], ["Br", 0.8402, 0.6805, 1.626], ["Br", 0.3333, 0.6667, 1.702]], "relaxed_in": "r²SCAN+rVV10"}, "bulk_crystal": {"cell": {"a": 8.774, "c": 18.637}, "sites": [["Ca", "3a", 0, 0, 0], ["Pb", "9e", 0.5, 0, 0], ["Br", "6c", 0, 0, 0.2444], ["Br", "18h", 0.16, 0.84, 0.0859]], "relaxed_in": "r²SCAN+rVV10", "starting_structure": "a calculated one from the Alexandria database"}}, "ground_state": {"method": "r²SCAN+rVV10", "program": "dft", "energy_above_hull_meV_per_atom": 29, "magnetic_order": "none"}, "notes_on_the_results": {"notes": ["Where the edges lie is less sure than the gap, since other valleys may come close.", "In HSE06, by the DFT code, at the same positions and without spin–orbit coupling, the layer's gap is 3.95 eV, indirect by 0.45 eV. The crystal's gap in HSE06 is 3.72 eV.", "In the DFT code's r²SCAN+rVV10, the layer's gap is 2.94 eV with spin–orbit coupling and 3.50 eV without."]}, "run_times": {"this_property": ["r²SCAN+rVV10 single point, 10 runs (12 atoms): from 13 s to 27 s (both of those: 45 k-points) on 4 vCPUs (Intel Xeon), summing to 3.0 min.", "r²SCAN+rVV10 single point (12 atoms, 45 k-points): 6 s on 16 vCPUs (Intel Xeon).", "r²SCAN+rVV10 relaxation in a fixed cell, 3 runs (12 atoms, 9 k-points, cell with vacuum, 4 steps): 24 to 40 s each on 4 vCPUs (Intel Xeon), summing to 1.7 min.", "r²SCAN+rVV10 single point with band energies, 6 runs (12 atoms, 9 k-points, cell with vacuum): from 13 s (bands at 21 k-points) to 34 s (bands at 62 k-points) on 16 vCPUs (Intel Xeon), summing to 2.3 min.", "HSE06 single point with band energies (12 atoms, 9 k-points, bands at 4 k-points, cell with vacuum): 39 s on 32 vCPUs (Intel Xeon).", "HSE06 single point with band energies (12 atoms, 16 k-points, bands at 2 k-points): 35 s on 16 vCPUs (Intel Xeon).", "r²SCAN+rVV10+SOC single point with band energies, 2 runs (12 atoms, 9 k-points, cell with vacuum): 22 s (with a search for the band edges over many further k-points) and 36 s (bands at 13 k-points) on 16 vCPUs (Intel Xeon).", "Together these used 1.7 vCPU-hours."]}}